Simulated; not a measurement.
{"material": "Si₀.₁₅₆₂₅Ge₀.₈₄₃₇₅/Si₀.₃₁₂₅Ge₀.₆₈₇₅ on Si₀.₂₅Ge₀.₇₅(001)", "family": "junctions of silicon, germanium and tin", "design": {"substrate": "Si0.25Ge0.75", "face": "001", "first": "Si0.15625Ge0.84375", "second": "Si0.3125Ge0.6875"}, "junction": "Si₀.₁₅₆₂₅Ge₀.₈₄₃₇₅/Si₀.₃₁₂₅Ge₀.₆₈₇₅ on Si₀.₂₅Ge₀.₇₅(001)", "substrate": "Si0.25Ge0.75", "face": "001", "method": "VASP. Each layer is strained to the substrate's lattice and relaxed in r²SCAN+rVV10. Its band edges are HSE06's, plus the shift that spin–orbit coupling gives the valence edge in r²SCAN. A superlattice of the two, relaxed in r²SCAN, lines them up. An alloy's conduction edge is the centre of its lowest unfolded valley. Its valence edge comes from the centre of its cell's three top levels, split again by the standard three-band formula, with its parents' calculated splitting under this strain and the cell's own strength of spin–orbit coupling.", "check_against_measurements": {"summary": "Against 19 measured junctions on (001), the barrier for holes missed by 0.10 eV on average, which passed narrowly. Most were measured by only one laboratory each, 17 have pure silicon as one side, and only three differ in tin, by up to 10%. The four barriers for electrons all join silicon to alloys with at most 35% germanium, so those in germanium-rich or tin alloys are unchecked, as are junctions of germanium with its tin alloys, the (110) face and the gaps.", "properties": {"barrier for holes": {"bar": "met", "least_change_taken_as_resolved": "0.2 eV"}, "barrier for electrons": {"bar": "missed, with only four measured junctions against the six needed, though those were 0.05 eV off on average", "least_change_taken_as_resolved": "0.2 eV"}}}, "limits": "The atoms are at rest and the interfaces abrupt. Each layer is taken as coherent and uniform, whether or not it could be grown so. This method's gaps are mostly too small, by up to about 0.3 eV in cubic III–V compounds, 0.5 in cubic II–VI ones and 0.9 in ZnO, so it can close a narrow gap that is really open. Against the centre of the top levels in cells of 256 atoms, in r²SCAN without spin–orbit coupling, an alloy's valence edge was mostly within 0.04 eV, but up to 0.12 too low in alloys of very unlike anions, whose highest, partly localised level lay up to 0.18 above it. The small cell also mixes the valleys, so the conduction edge can lie 0.3 eV above the cell's lowest level, and is then uncertain by about 0.1.", "definition": "A barrier is the step in energy that a carrier meets in passing from the first layer into the second, as the mean of the superlattice's two interfaces. For electrons it is the second layer's conduction edge less the first's, and for holes the first layer's valence edge less the second's.", "barriers_eV": {"HSE06": {"electrons": -0.136, "holes": 0.116}, "HSE06 with spin–orbit coupling": {"electrons": -0.136, "holes": 0.138}}, "alignment_as_calculated": "of type II, with electrons in the second layer and holes in the first, whose edges lie 0.76 eV apart, though its smaller barrier is near enough to zero for the method's error to change the type", "first_layer": {"material": "Si0.15625Ge0.84375", "cell": "one special quasirandom structure of 32 atoms", "unstrained_a_by_Vegards_law_A": 5.616, "mean_strain_in_plane_percent": -0.36, "strain_along_growth_axis_percent": 0.15, "mean_tensile_stress_in_plane_GPa": -0.4, "mean_bond_lengths_A": {"Ge–Ge": 2.44, "Si–Ge": 2.4, "Si–Si": 2.362}, "band_gap_eV": {"HSE06": 0.984, "HSE06 with spin–orbit coupling": 0.899}, "HSE06_valleys_above_conduction_edge_eV": {"L": [0.0, 0.02, 0.01, 0.01], "Δ": [0.02, 0.02, 0.05], "X": [0.14, 0.15, 0.17], "Γ": [0.44]}, "splitting_of_top_two_valence_bands_from_its_parents_under_this_strain_eV": 0.033, "small_cells_own_highest_level_above_the_valence_edge_eV": -0.0, "structure_before_relaxing": {"cell_A": [[7.914, 0.0, 0.0], [0.0, 7.914, 0.0], [0.0, 0.0, 11.27]], "symbols": ["Si", "Ge", "Ge", "Ge", "Si", "Ge", "Ge", "Ge", "Ge", "Ge", "Ge", "Ge", "Si", "Ge", "Ge", "Ge", "Ge", "Ge", "Si", "Si", "Ge", "Ge", "Ge", "Ge", "Ge", "Ge", "Ge", "Ge", "Ge", "Ge", "Ge", "Ge"], "positions_A": [[0.0, 0.0, 0.704], [1.978, 0.0, 2.113], [1.978, 1.978, 3.522], [0.0, 1.978, 4.931], [0.0, 0.0, 6.339], [1.978, 0.0, 7.748], [1.978, 1.978, 9.157], [0.0, 1.978, 10.565], [0.0, 3.957, 0.704], [1.978, 3.957, 2.113], [1.978, 5.935, 3.522], [0.0, 5.935, 4.931], [0.0, 3.957, 6.339], [1.978, 3.957, 7.748], [1.978, 5.935, 9.157], [0.0, 5.935, 10.565], [3.957, 0.0, 0.704], [5.935, 0.0, 2.113], [5.935, 1.978, 3.522], [3.957, 1.978, 4.931], [3.957, 0.0, 6.339], [5.935, 0.0, 7.748], [5.935, 1.978, 9.157], [3.957, 1.978, 10.565], [3.957, 3.957, 0.704], [5.935, 3.957, 2.113], [5.935, 5.935, 3.522], [3.957, 5.935, 4.931], [3.957, 3.957, 6.339], [5.935, 3.957, 7.748], [5.935, 5.935, 9.157], [3.957, 5.935, 10.565]]}, "structure_after_relaxing": {"cell_A": [[7.914, 0.0, 0.0], [0.0, 7.914, 0.0], [0.0, 0.0, 11.249]], "symbols": ["Si", "Ge", "Ge", "Ge", "Si", "Ge", "Ge", "Ge", "Ge", "Ge", "Ge", "Ge", "Si", "Ge", "Ge", "Ge", "Ge", "Ge", "Si", "Si", "Ge", "Ge", "Ge", "Ge", "Ge", "Ge", "Ge", "Ge", "Ge", "Ge", "Ge", "Ge"], "positions_A": [[-0.005, 0.008, 0.718], [1.951, 0.006, 2.1], [1.994, 1.974, 3.545], [-0.027, 1.979, 4.944], [-0.003, 0.005, 6.32], [1.955, 0.008, 7.698], [1.965, 1.974, 9.132], [-0.001, 1.95, 10.569], [-0.006, 3.948, 0.716], [1.977, 3.951, 2.122], [1.964, 5.94, 3.521], [-0.001, 5.935, 4.968], [-0.003, 3.952, 6.321], [1.951, 3.949, 7.704], [1.969, 5.94, 9.127], [-0.005, 5.963, 10.576], [3.961, 0.004, 0.709], [5.962, 0.032, 2.123], [5.922, 1.974, 3.544], [3.984, 1.974, 4.894], [3.962, 0.031, 6.298], [5.96, 0.004, 7.704], [5.948, 1.974, 9.132], [3.957, 1.978, 10.532], [3.962, 3.953, 0.709], [5.935, 3.926, 2.147], [5.948, 5.941, 3.521], [3.957, 5.94, 4.914], [3.962, 3.927, 6.298], [5.964, 3.953, 7.711], [5.945, 5.94, 9.127], [3.961, 5.936, 10.538]]}}, "second_layer": {"material": "Si0.3125Ge0.6875", "cell": "one special quasirandom structure of 32 atoms", "unstrained_a_by_Vegards_law_A": 5.582, "mean_strain_in_plane_percent": 0.25, "strain_along_growth_axis_percent": -0.38, "mean_tensile_stress_in_plane_GPa": 0.6, "mean_bond_lengths_A": {"Ge–Ge": 2.442, "Si–Ge": 2.404, "Si–Si": 2.367}, "band_gap_eV": {"HSE06": 0.964, "HSE06 with spin–orbit coupling": 0.902}, "HSE06_valleys_above_conduction_edge_eV": {"Δ": [0.09, 0.09, 0.0], "X": [0.19, 0.19, 0.09], "L": [0.2, 0.21, 0.21, 0.21], "Γ": [0.89]}, "splitting_of_top_two_valence_bands_from_its_parents_under_this_strain_eV": 0.023, "small_cells_own_highest_level_above_the_valence_edge_eV": 0.001, "structure_before_relaxing": {"cell_A": [[7.914, 0.0, 0.0], [0.0, 7.914, 0.0], [0.0, 0.0, 11.138]], "symbols": ["Si", "Si", "Ge", "Ge", "Si", "Ge", "Si", "Si", "Si", "Ge", "Ge", "Ge", "Ge", "Ge", "Si", "Ge", "Ge", "Ge", "Ge", "Si", "Ge", "Ge", "Ge", "Ge", "Ge", "Ge", "Ge", "Ge", "Ge", "Ge", "Si", "Si"], "positions_A": [[0.0, 0.0, 0.696], [1.978, 0.0, 2.088], [1.978, 1.978, 3.481], [0.0, 1.978, 4.873], [0.0, 0.0, 6.265], [1.978, 0.0, 7.657], [1.978, 1.978, 9.049], [0.0, 1.978, 10.442], [0.0, 3.957, 0.696], [1.978, 3.957, 2.088], [1.978, 5.935, 3.481], [0.0, 5.935, 4.873], [0.0, 3.957, 6.265], [1.978, 3.957, 7.657], [1.978, 5.935, 9.049], [0.0, 5.935, 10.442], [3.957, 0.0, 0.696], [5.935, 0.0, 2.088], [5.935, 1.978, 3.481], [3.957, 1.978, 4.873], [3.957, 0.0, 6.265], [5.935, 0.0, 7.657], [5.935, 1.978, 9.049], [3.957, 1.978, 10.442], [3.957, 3.957, 0.696], [5.935, 3.957, 2.088], [5.935, 5.935, 3.481], [3.957, 5.935, 4.873], [3.957, 3.957, 6.265], [5.935, 3.957, 7.657], [5.935, 5.935, 9.049], [3.957, 5.935, 10.442]]}, "structure_after_relaxing": {"cell_A": [[7.914, 0.0, 0.0], [0.0, 7.914, 0.0], [0.0, 0.0, 11.121]], "symbols": ["Si", "Si", "Ge", "Ge", "Si", "Ge", "Si", "Si", "Si", "Ge", "Ge", "Ge", "Ge", "Ge", "Si", "Ge", "Ge", "Ge", "Ge", "Si", "Ge", "Ge", "Ge", "Ge", "Ge", "Ge", "Ge", "Ge", "Ge", "Ge", "Si", "Si"], "positions_A": [[0.03, 0.025, 0.684], [1.957, 0.001, 2.053], [1.997, 1.948, 3.464], [0.004, 1.949, 4.895], [0.004, -0.007, 6.28], [1.951, 0.003, 7.679], [1.944, 1.974, 9.062], [0.03, 1.975, 10.452], [0.006, 3.932, 0.664], [1.952, 3.956, 2.058], [1.962, 5.966, 3.44], [0.009, 5.967, 4.888], [0.008, 3.966, 6.275], [1.978, 3.954, 7.702], [1.996, 5.939, 9.056], [0.005, 5.939, 10.432], [3.927, -0.03, 0.678], [5.959, 0.006, 2.047], [5.916, 1.974, 3.487], [3.952, 1.974, 4.86], [3.952, 0.026, 6.257], [5.961, -0.024, 7.656], [5.972, 1.97, 9.068], [3.928, 1.969, 10.404], [3.953, 3.986, 0.656], [5.963, 3.951, 2.052], [5.952, 5.94, 3.463], [3.948, 5.94, 4.851], [3.947, 3.931, 6.25], [5.933, 3.98, 7.678], [5.918, 5.944, 9.061], [3.953, 5.944, 10.384]]}}, "superlattice_before_relaxing": {"cell_A": [[7.914, 0.0, 0.0], [0.0, 7.914, 0.0], [0.0, 0.0, 33.555]], "symbols": ["Si", "Ge", "Ge", "Ge", "Si", "Ge", "Ge", "Ge", "Ge", "Ge", "Ge", "Ge", "Si", "Ge", "Ge", "Ge", "Ge", "Ge", "Si", "Si", "Ge", "Ge", "Ge", "Ge", "Ge", "Ge", "Ge", "Ge", "Ge", "Ge", "Ge", "Ge", "Si", "Ge", "Ge", "Ge", "Ge", "Ge", "Ge", "Ge", "Ge", "Ge", "Si", "Si", "Ge", "Ge", "Ge", "Ge", "Si", "Si", "Ge", "Ge", "Si", "Ge", "Si", "Si", "Si", "Ge", "Ge", "Ge", "Ge", "Ge", "Si", "Ge", "Ge", "Ge", "Ge", "Si", "Ge", "Ge", "Ge", "Ge", "Ge", "Ge", "Ge", "Ge", "Ge", "Ge", "Si", "Si", "Si", "Si", "Ge", "Ge", "Si", "Ge", "Ge", "Ge", "Ge", "Ge", "Ge", "Si", "Ge", "Ge", "Ge", "Ge"], "positions_A": [[7.909, 0.008, 0.718], [1.951, 0.006, 2.1], [1.994, 1.974, 3.545], [7.887, 1.979, 4.944], [7.911, 0.005, 6.32], [1.955, 0.008, 7.698], [1.965, 1.974, 9.132], [7.913, 1.95, 10.569], [7.908, 3.948, 0.716], [1.977, 3.951, 2.122], [1.964, 5.94, 3.521], [7.913, 5.935, 4.968], [7.91, 3.952, 6.321], [1.951, 3.949, 7.704], [1.969, 5.94, 9.127], [7.909, 5.963, 10.576], [3.961, 0.004, 0.709], [5.962, 0.032, 2.123], [5.922, 1.974, 3.544], [3.984, 1.974, 4.894], [3.962, 0.031, 6.298], [5.96, 0.004, 7.704], [5.948, 1.974, 9.132], [3.957, 1.978, 10.532], [3.962, 3.953, 0.709], [5.935, 3.926, 2.147], [5.948, 5.941, 3.521], [3.957, 5.94, 4.914], [3.962, 3.927, 6.298], [5.964, 3.953, 7.711], [5.945, 5.94, 9.127], [3.961, 5.936, 10.538], [7.909, 0.008, 11.966], [1.951, 0.006, 13.349], [1.994, 1.974, 14.794], [7.887, 1.979, 16.193], [7.908, 3.948, 11.965], [1.977, 3.951, 13.371], [1.964, 5.94, 14.77], [7.913, 5.935, 16.217], [3.961, 0.004, 11.958], [5.962, 0.032, 13.372], [5.922, 1.974, 14.793], [3.984, 1.974, 16.143], [3.962, 3.953, 11.958], [5.935, 3.926, 13.396], [5.948, 5.941, 14.77], [3.957, 5.94, 16.163], [0.03, 0.025, 17.558], [1.957, 0.001, 18.926], [1.997, 1.948, 20.338], [0.004, 1.949, 21.768], [0.004, 7.907, 23.154], [1.951, 0.003, 24.553], [1.944, 1.974, 25.935], [0.03, 1.975, 27.326], [0.006, 3.932, 17.537], [1.952, 3.956, 18.932], [1.962, 5.966, 20.313], [0.009, 5.967, 21.762], [0.008, 3.966, 23.149], [1.978, 3.954, 24.576], [1.996, 5.939, 25.929], [0.005, 5.939, 27.306], [3.927, 7.884, 17.552], [5.959, 0.006, 18.92], [5.916, 1.974, 20.361], [3.952, 1.974, 21.734], [3.952, 0.026, 23.13], [5.961, 7.89, 24.53], [5.972, 1.97, 25.941], [3.928, 1.969, 27.277], [3.953, 3.986, 17.529], [5.963, 3.951, 18.926], [5.952, 5.94, 20.336], [3.948, 5.94, 21.724], [3.947, 3.931, 23.124], [5.933, 3.98, 24.551], [5.918, 5.944, 25.935], [3.953, 5.944, 27.257], [0.03, 0.025, 28.679], [1.957, 0.001, 30.047], [1.997, 1.948, 31.459], [0.004, 1.949, 32.889], [0.006, 3.932, 28.658], [1.952, 3.956, 30.053], [1.962, 5.966, 31.434], [0.009, 5.967, 32.883], [3.927, 7.884, 28.673], [5.959, 0.006, 30.042], [5.916, 1.974, 31.482], [3.952, 1.974, 32.855], [3.953, 3.986, 28.65], [5.963, 3.951, 30.047], [5.952, 5.94, 31.457], [3.948, 5.94, 32.846]]}, "superlattice_after_relaxing": {"cell_A": [[7.914, 0.0, 0.0], [0.0, 7.914, 0.0], [0.0, 0.0, 33.555]], "symbols": ["Si", "Ge", "Ge", "Ge", "Si", "Ge", "Ge", "Ge", "Ge", "Ge", "Ge", "Ge", "Si", "Ge", "Ge", "Ge", "Ge", "Ge", "Si", "Si", "Ge", "Ge", "Ge", "Ge", "Ge", "Ge", "Ge", "Ge", "Ge", "Ge", "Ge", "Ge", "Si", "Ge", "Ge", "Ge", "Ge", "Ge", "Ge", "Ge", "Ge", "Ge", "Si", "Si", "Ge", "Ge", "Ge", "Ge", "Si", "Si", "Ge", "Ge", "Si", "Ge", "Si", "Si", "Si", "Ge", "Ge", "Ge", "Ge", "Ge", "Si", "Ge", "Ge", "Ge", "Ge", "Si", "Ge", "Ge", "Ge", "Ge", "Ge", "Ge", "Ge", "Ge", "Ge", "Ge", "Si", "Si", "Si", "Si", "Ge", "Ge", "Si", "Ge", "Ge", "Ge", "Ge", "Ge", "Ge", "Si", "Ge", "Ge", "Ge", "Ge"], "positions_A": [[7.907, 0.017, 0.731], [1.957, 0.013, 2.096], [1.997, 1.974, 3.548], [7.887, 1.98, 4.941], [7.91, 0.003, 6.312], [1.953, 0.007, 7.693], [1.964, 1.975, 9.127], [7.912, 1.951, 10.565], [7.913, 3.938, 0.72], [1.985, 3.944, 2.118], [1.972, 5.94, 3.509], [7.913, 5.934, 4.952], [7.911, 3.954, 6.314], [1.949, 3.95, 7.7], [1.968, 5.939, 9.123], [7.908, 5.962, 10.571], [3.964, 0.032, 0.693], [5.956, 0.041, 2.123], [5.919, 1.977, 3.545], [3.984, 1.975, 4.896], [3.962, 0.03, 6.296], [5.962, 0.002, 7.698], [5.95, 1.974, 9.126], [3.958, 1.979, 10.527], [3.956, 3.925, 0.681], [5.928, 3.917, 2.133], [5.942, 5.938, 3.507], [3.958, 5.939, 4.91], [3.962, 3.928, 6.297], [5.966, 3.954, 7.705], [5.946, 5.94, 9.122], [3.962, 5.935, 10.531], [7.909, 0.008, 11.958], [1.95, 0.004, 13.339], [1.995, 1.973, 14.78], [7.89, 1.973, 16.182], [7.905, 3.948, 11.962], [1.977, 3.953, 13.363], [1.962, 5.941, 14.764], [7.919, 5.941, 16.226], [3.962, 0.002, 11.951], [5.964, 0.031, 13.363], [5.923, 1.967, 14.787], [3.981, 1.968, 16.129], [3.965, 3.954, 11.955], [5.936, 3.928, 13.4], [5.953, 5.948, 14.775], [3.953, 5.947, 16.155], [0.021, 0.016, 17.584], [1.962, 0.022, 18.925], [1.993, 1.947, 20.358], [0.004, 1.948, 21.789], [0.006, 7.901, 23.16], [1.949, 0.001, 24.562], [1.941, 1.974, 25.942], [0.032, 1.975, 27.332], [-0.004, 3.942, 17.56], [1.958, 3.935, 18.927], [1.974, 5.966, 20.293], [0.015, 5.968, 21.75], [0.011, 3.972, 23.155], [1.977, 3.955, 24.586], [1.996, 5.94, 25.937], [0.005, 5.938, 27.309], [3.935, 7.951, 17.548], [5.953, 0.013, 18.939], [5.92, 1.974, 20.385], [3.951, 1.974, 21.747], [3.949, 0.026, 23.141], [5.962, 7.887, 24.536], [5.974, 1.969, 25.948], [3.925, 1.969, 27.284], [3.964, 3.922, 17.522], [5.958, 3.945, 18.944], [5.938, 5.94, 20.345], [3.941, 5.94, 21.736], [3.944, 3.93, 23.135], [5.934, 3.983, 24.558], [5.918, 5.943, 25.942], [3.952, 5.944, 27.258], [0.032, 0.023, 28.68], [1.954, -0.006, 30.052], [2.0, 1.946, 31.449], [0.004, 1.945, 32.87], [0.007, 3.933, 28.66], [1.95, 3.963, 30.059], [1.955, 5.968, 31.458], [-0.006, 5.967, 32.914], [3.924, 7.879, 28.676], [5.961, 0.004, 30.036], [5.913, 1.973, 31.472], [3.951, 1.972, 32.845], [3.951, 3.991, 28.653], [5.965, 3.952, 30.043], [5.958, 5.94, 31.455], [3.961, 5.941, 32.848]]}, "run_times": ["r²SCAN+rVV10 relaxation of a strained layer in VASP, 2 runs (32 atoms): 1,520 to 4,111 s each on 16 vCPUs (Intel Xeon).", "r²SCAN and HSE06 levels of a strained layer in VASP, 2 runs (32 atoms): 3,483 to 4,453 s each on 16 vCPUs (AMD EPYC, Intel Xeon).", "r²SCAN levels of a strained layer, without and with spin–orbit coupling, in VASP, 2 runs (32 atoms): 752 to 913 s each on 16 vCPUs (AMD EPYC, Intel Xeon).", "r²SCAN relaxation of the superlattice in VASP (96 atoms): 1,674 s on 60 vCPUs (AMD EPYC)."]}